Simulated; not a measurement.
{"formula": "YAl", "space_group": "Pm-3m", "property": "Bader charges", "method": {"name": "r²SCAN, with Bader's analysis of the density", "program": "our DFT code", "known_error": "In our tests on over 100 crystals, our DFT code's and VASP's mean charges of an element differed by 0.01 e in the median, and by about 0.3 e at most, in perchlorates, where our DFT code's match a calculation with all the electrons."}, "notes": ["A Bader charge is not an oxidation state: in a salt it's usually smaller, and in an alloy it also counts how the atoms share the space.", "Our own script averages the atoms' charges, and gives any maximum of the density on a bond between two like atoms of a non-metal or metalloid to those atoms.", "Electrons between the atoms, as in an electride, count as an atom's unless the density has a maximum there.", "The remaining notes are on the crystal's structure and ground state.", "A real form can lie above another if it is made at high pressure or temperature. DFT can also misrank two forms, as r²SCAN puts rutile above anatase, and hcp Co above bcc."], "structure": {"cell": {"a": 3.602}, "sites": [["Y", "1a", 0, 0, 0], ["Al", "1b", 0.5, 0.5, 0.5]], "relaxed_in": "r²SCAN", "starting_structure": "a calculated one from the Materials Project"}, "values": {"mean_charges_e": {"Y": 1.34, "Al": -1.34}, "mean_basin_volumes_Å3": {"Y": 17.7, "Al": 29.0}}, "ground_state": {"method": "r²SCAN", "program": "our DFT code", "energy_above_hull_meV_per_atom": 41, "magnetic_order": "none"}, "notes_on_the_results": {"notes": ["The remaining notes are on the crystal's structure and ground state.", "The crystal lies 41 meV per atom above another structure of this formula, one built by analogy with a form of TbAl, in space group Pbcm."]}, "run_times": {"this_property": ["Our DFT code, r²SCAN single point with Bader charges (2 atoms, 4,394 k-points): 4 s on 4 vCPUs (AMD EPYC)."]}}